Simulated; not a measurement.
{"formula": "YNi2B2C", "space_group": "I4/mmm", "property": "sound speeds, the Debye temperature, and rough estimates of the thermal conductivity", "method": {"name": "Christoffel's equation for sound, starting from the crystal as relaxed in revPBE+D3", "program": "dft", "run_in": "revPBE+D3", "by_quantity": ["Debye temperature, longitudinal speed of sound, transverse speed of sound: revPBE+D3, from the elastic constants"], "in_general": "The elastic constants, from strained cells in the ground state's own method, give the speeds and the Debye temperature. Cahill's model gives the conductivity of a glass, and Slack's formula a rough one for the crystal, with no scattering calculated and the anharmonicity guessed from Poisson's ratio. In our test on 51 measured crystals, with r²SCAN's elastic constants, Slack's was typically off by a factor of 2.6, either way. The ground state's own program gives the stresses. Our own scripts fit the elastic constants to them, and apply the published formulas."}, "values": {"longitudinal_sound_speed_of_a_polycrystal_in_km/s": 6.92, "shear_sound_speed_of_a_polycrystal_in_km/s": 3.56, "Debye_mean_of_the_sound_speeds_in_km/s": 3.94, "highest_sound_speed_in_any_direction_in_km/s": 7.64, "lowest_sound_speed_in_any_direction_in_km/s": 3.19, "acoustic_impedance_of_a_polycrystal_in_MRayl": 43.7, "Debye_temperature_from_the_elastic_constants_in_K": 536, "least_lattice_thermal_conductivity_at_300_K_by_Cahill's_model_in_W/(m_K)": 1.3, "lattice_thermal_conductivity_at_300_K_by_Slack's_formula_in_W/(m_K)": null}, "structure": {"cell": {"a": 3.5, "c": 10.306}, "sites": [["Y", "2a", 0, 0, 0], ["Ni", "4d", 0, 0.5, 0.25], ["B", "4e", 0, 0, 0.3558], ["C", "2b", 0, 0, 0.5]], "relaxed_in": "revPBE+D3", "starting_structure": "a calculated one from the Materials Project"}, "notes_on_the_results": {"notes": ["Sound, from the elastic constants by the DFT code's revPBE+D3: in a polycrystal 6.92 km/s lengthwise and 3.56 in shear, from a bulk modulus of 196 GPa, a shear modulus of 80.0 GPa and a density of 6.31 g/cm³. Its acoustic impedance is 43.7 MRayl.", "The three waves' speeds in km/s are 6.84, 4.80 and 3.19 along a; 6.74, 3.19 and 3.19 along c. Over all directions they range from 3.19 to 7.64.", "Debye temperature: 536 K, from a mean speed of 3.94 km/s, which is over the single crystal's directions and weights the slowest waves most.", "Cahill's model gives 1.30 W/(m K) at 300 K for the conductivity that its lattice would have as a glass, which is roughly the least that it could have.", "In revPBE+D3 it is a metal, whose electrons carry and scatter heat, so Slack's estimate is left out."]}, "run_times": {"this_calculation": ["revPBE+D3 relaxation in a fixed cell for the elastic constants, 4 runs (6 atoms, 19×19×19 k-mesh): from 26 s (4 steps) to 2.4 min (5 steps) on 16 vCPUs, summing to 4.9 min."]}}